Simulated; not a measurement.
{"formula": "ZnS", "space_group": "F-43m", "property": "the elastic constants, and the bulk, shear and Young's moduli, in a hybrid", "method": {"name": "small strains in a hybrid, starting from the crystal as relaxed in B3LYP", "program": "dft", "run_in": "B3LYP", "as_run": ["The DFT code strained the relaxed crystal in B3LYP. Its stresses are corrected for a coarse k-mesh by runs of r²SCAN."], "in_general": "The crystal is strained slightly along each independent direction, in the hybrid that relaxed it and its own magnetic order. Each cell's atoms are relaxed on a coarse k-mesh, and r²SCAN's change of stress on a fine one corrects for that, except in a magnetic or correlated insulator, or where a strain nearly closes r²SCAN's gap. The moduli are Hill's means at 0 K. The DFT code relaxes the crystal and each strained cell's atoms, and gives the stresses. Our own scripts combine them and fit the constants."}, "notes": ["The DFT code strained the relaxed crystal in B3LYP. Its stresses are corrected for a coarse k-mesh by runs of r²SCAN."], "structure": {"cell": {"a": 5.496}, "sites": [["Zn", "4a", 0, 0, 0], ["S", "4c", 0.25, 0.25, 0.25]], "relaxed_in": "B3LYP", "starting_structure": "a measured one from the Crystallography Open Database"}, "values": {"bulk_modulus_in_GPa": 68, "shear_modulus_in_GPa": 35, "Young's_modulus_in_GPa": 90}, "notes_on_the_results": {"notes": ["Elastic constants in GPa (atoms relaxed under strains of about 1%): C₁₁ = 97.6, C₁₂ = 53.3, C₄₄ = 47.8.", "A polycrystal, by Hill's mean: bulk modulus 68.1 GPa, shear modulus 35.1 GPa, Young's modulus 89.8 GPa, Poisson's ratio 0.28.", "Held at the hybrid's lattice and not its own, and with its atoms relaxed, r²SCAN gives a bulk modulus of 60.3 GPa and a shear modulus of 35.0 GPa."]}, "run_times": {"this_calculation": ["r²SCAN relaxation in a fixed cell for the elastic constants, 3 runs (2 atoms, 432 k-points): from 3 s (1 step) to 7 s (3 steps) on 4 vCPUs (AMD EPYC), summing to 16 s.", "B3LYP relaxation in a fixed cell for the elastic constants, 2 runs (2 atoms, 5×5×5 k-mesh, 3 steps): 9 to 11 s each on 16 vCPUs (AMD EPYC).", "r²SCAN single point for the elastic constants, 4 runs (2 atoms): from 2 s (5×5×5 k-mesh) to 3 s (432 k-points) on 4 vCPUs (AMD EPYC), summing to 10 s.", "Together these used 7.1 vCPU-minutes."]}}